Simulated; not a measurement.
{"material": "amorphous In₃₅Sn₃₅Mg₃₀ oxide", "nominal_atomic_percent": {"In": 13.86, "Mg": 11.88, "O": 60.4, "Sn": 13.86}, "how_its_cells_were_made": "The learned potential PET-MAD-S 1.6 cooled 6 melts of about 101 atoms (starting temperature 3500 to 3900 K) at 77 to 260 K/ps, with its pressure corrected to DFT's, to 45% of their starting temperature, and then to 300 K in a few ps. VASP, in r²SCAN+rVV10 without spin, then relaxed each glass's atoms and volume at 0 K. Springs kept the hot anions from pairing. So fast a quench leaves more disorder than a real glass has, and the composition may really crystallise or unmix.", "cell": "Number 3 of 6. One cell's values scatter about the glass's.", "atoms_in_the_cell": {"In": 14, "Mg": 12, "O": 61, "Sn": 14}, "structure": {"method": "A learned potential's quench, last relaxed in r²SCAN+rVV10 by our DFT code.", "cubic_cell_side_angstrom": 10.83, "positions_angstrom": {"In": [[0.09, 6.51, 7.59], [6.03, 0.31, 5.48], [6.42, 6.78, 7.73], [3.61, 0.5, 8.34], [1.57, 2.95, 2.42], [10.2, 5.71, 2.38], [8.64, 7.81, 9.77], [9.47, 2.89, 0.56], [3.28, 2.42, 5.35], [2.4, 7.43, 2.22], [8.88, 1.35, 8.2], [8.7, 0.44, 3.56], [8.68, 9.44, 6.39], [5.13, 1.24, 2.59]], "Mg": [[0.37, 9.63, 9.01], [3.29, 5.58, 7.74], [0.03, 8.97, 1.06], [3.65, 3.03, 10.29], [10.09, 3.52, 5.35], [0.34, 8.52, 4.56], [7.88, 8.4, 3.15], [2.52, 0.1, 0.44], [6.45, 2.21, 10.48], [7.42, 3.56, 3.65], [8.63, 4.66, 8.79], [6.39, 10.05, 8.69]], "O": [[5.05, 2.24, 9.03], [7.43, 9.76, 4.61], [7.79, 3.67, 10.41], [10.66, 4.81, 9.13], [4.46, 9.95, 9.94], [4.77, 10.19, 7.0], [9.71, 1.79, 4.69], [10.13, 10.13, 4.8], [3.59, 2.98, 3.24], [10.34, 1.93, 9.68], [1.59, 1.49, 4.47], [9.69, 9.7, 10.39], [8.9, 6.72, 0.85], [2.79, 4.24, 0.86], [8.53, 6.01, 7.42], [1.92, 9.73, 5.31], [3.84, 7.76, 0.67], [9.93, 7.79, 6.02], [5.9, 4.85, 3.46], [10.56, 7.8, 9.02], [1.61, 9.36, 10.62], [6.7, 6.87, 5.53], [5.22, 5.03, 7.68], [7.45, 0.28, 7.08], [5.2, 2.22, 6.1], [10.81, 5.24, 6.0], [8.37, 4.31, 5.07], [2.44, 1.45, 9.84], [1.63, 0.99, 1.91], [0.83, 6.71, 1.02], [6.08, 7.86, 2.53], [7.47, 0.7, 9.78], [3.54, 5.96, 3.21], [4.15, 0.52, 4.34], [2.1, 6.91, 6.5], [2.21, 1.52, 7.12], [4.35, 7.59, 7.99], [5.06, 2.62, 1.0], [6.4, 10.71, 1.6], [1.28, 9.16, 2.68], [7.52, 8.58, 8.01], [8.97, 6.88, 3.62], [0.25, 4.03, 1.03], [6.81, 1.66, 3.82], [8.76, 1.31, 1.57], [2.31, 9.46, 8.1], [5.46, 5.38, 0.69], [10.62, 2.47, 7.01], [7.86, 3.14, 7.79], [6.94, 8.91, 10.66], [10.29, 10.64, 7.5], [2.39, 4.01, 9.01], [2.31, 6.52, 9.31], [9.07, 9.55, 2.16], [0.61, 4.2, 3.74], [2.93, 4.38, 5.98], [3.81, 10.33, 1.9], [7.35, 6.13, 9.6], [4.14, 8.13, 4.74], [8.47, 4.29, 2.08], [0.97, 6.85, 3.73]], "Sn": [[3.31, 8.68, 6.46], [2.4, 10.66, 3.48], [0.28, 0.75, 5.83], [4.45, 4.41, 2.08], [5.3, 9.1, 1.05], [5.35, 6.73, 4.05], [1.7, 5.51, 4.95], [5.95, 3.25, 7.54], [8.71, 6.18, 5.47], [8.17, 10.48, 0.56], [1.3, 5.24, 10.49], [3.11, 8.32, 9.65], [7.4, 5.4, 0.67], [1.08, 2.57, 8.56]]}}, "density": {"method": "The volume that VASP's r²SCAN+rVV10 gave after the learned potential's quench.", "known_error": "It was 4% from the measured density (root mean square) in 45 oxide glasses and dense films.", "g_per_cm3": 5.93}, "thermal_conductivity": {"method": "Calculated by the harmonic theory of Allen and Feldman, in r²SCAN+rVV10 without spin, by our plane-wave PAW DFT code. That relaxed the cell's atoms again at its volume, to 0.003 eV/Å, and found its force constants by perturbation theory, at 500 eV and Γ. They were interpolated to 4×4×4 wavevectors, with the long-ranged forces of the Born charges. A mode's diffusivity sums its couplings to the others by the heat flux, and we gave that sum's delta function a Gaussian's standard deviation of 1.1 meV, which is four spacings of the lower half of the modes. The modes have Bose–Einstein statistics, and the structure is frozen at every temperature. Anharmonicity, the long free paths of sound waves, any electrons' heat and a film's interfaces are left out.", "known_error": "It usually reads low, and it failed its check on films. For about 55 bulk oxide glasses at room temperature, it gave a median 0.8 of the measured value, and 0.65 to 1.1 for eight in ten. About a quarter of those were measured as diffusivities, which we multiplied by our own heat capacities. For 19 oxide and nitride films the median was 0.8 too, but that range was 0.5 to 1.6, and it predicted the changes between one laboratory's films no better than assuming none. In–Zn and In–Ga–Zn oxides read 0.45 to 0.75, and no oxide of Hf or Zr could be checked. Other temperatures are nearly unchecked, and the cold values can be much lower still, as Si₃N₄'s was at 100 K.", "at_300_k_w_per_m_k": 0.824, "along_x_y_and_z_at_300_k_w_per_m_k": [0.802, 0.812, 0.858], "by_temperature_w_per_m_k": {"100 K": 0.434, "150 K": 0.587, "200 K": 0.696, "250 K": 0.771, "300 K": 0.824, "400 K": 0.887, "500 K": 0.921, "600 K": 0.941}}, "dielectric_response": {"method": "Perturbation theory in r²SCAN+rVV10 by our DFT code, on a shifted 2×2×2 mesh, with the ions' part from the harmonic modes at Γ. One soft mode can dominate that part in a cell.", "known_error": "These weren't themselves checked against measurements. In 356 oxide cells both constants were a median 2% above those of a method in VASP, whose static constant erred by about 25% against measured oxides. That one was 1.6 to 1.8 times too high for five of nine films with much La or Zr, and only 0.4 to 0.6 of the four highest measured constants, those of Nb₂O₅, SrTa₂O₆, LaLuO₃ and a bismuth borate.", "electronic_dielectric_constant": 3.95, "static_dielectric_constant": 14.1, "mean_born_charges_e": {"In": 3.25, "Mg": 2.09, "O": -2.05, "Sn": 3.89}}, "notes_on_the_results": {"remarks": ["2 of the 6 melts showed Bragg peaks at first, and ended amorphous only when cooled again, faster."]}, "run_times": ["r²SCAN+rVV10 relaxation, perturbation theory with a field and Allen–Feldman sums in our DFT code (101 atoms): 634 s on 16 vCPUs (AMD EPYC)."]}